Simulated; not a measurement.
{"material": "Ti2PbC", "structure_type": "space group P6_3/mmc", "space_group": "P6_3/mmc (194)", "method": "Plane-wave PAW DFT, on a perfect, fully ordered crystal. r²SCAN, PBEsol and RPBE each relaxed it at 0 K within its space group, and searched its primitive cell for a lower electronic or magnetic state. Each keeps its own lattice. The main method is r²SCAN, whose lattice and moments any further method takes, with no such search. Spin–orbit coupling is left out unless it's named. The linearised Boltzmann equation was solved with harmonic phonons and their couplings from density-functional perturbation theory. It leaves out thermal expansion, anharmonicity, defects, and scattering by other electrons or by spins. A mean resistivity is that of the mean conductivity. A mean free path is the Fermi surface's ρλ over the resistivity, unless it's weighted by the current.", "lab_check": "This method missed its lab check. At room temperature the main method differed from the measured phonon-limited resistivities of 10 compounds by a factor of 1.6 on average (7 too low). Studies of one compound can differ by 70%. It differed from 16 less certain values, most of which include defects' resistance, by a factor of 1.9 on average (15 too low).", "conventional_cell_by_method": {"r²SCAN": {"a_A": 3.2154, "c_A": 13.9175}, "PBEsol": {"a_A": 3.1872, "c_A": 13.8278}, "RPBE": {"a_A": 3.2508, "c_A": 14.1702}}, "primitive_cell_in_r²SCAN": {"vectors_A": [[3.2154, 0.0, 0.0], [-1.6077, 2.7846, 0.0], [0.0, 0.0, 13.9175]], "fractional_sites": [["Ti", 0.3333, 0.6667, 0.5775], ["Ti", 0.6667, 0.3333, 0.0775], ["Ti", 0.6667, 0.3333, 0.4225], ["Ti", 0.3333, 0.6667, 0.9225], ["Pb", 0.3333, 0.6667, 0.25], ["Pb", 0.6667, 0.3333, 0.75], ["C", 0.0, 0.0, 0.0], ["C", 0.0, 0.0, 0.5]]}, "by_method": {"r²SCAN": {"resistivity_uohm_cm": {"295 K": {"along a": 14.7, "along c": 56.7, "mean": 19.5}, "373 K": {"along a": 19.5, "along c": 75.2, "mean": 25.9}, "673 K": {"along a": 37.2, "along c": 140.0, "mean": 49.2}}, "at_295_K": {"mean_free_path_nm": {"along a": 6.54, "along c": 6.2}, "current_weighted_mean_free_path_nm": {"along a": 7.13, "along c": 6.71}}, "on_the_0_K_Fermi_surface": {"electron_phonon_coupling": 0.355, "transport_coupling": {"along a": 0.393, "along c": 0.406}, "log_mean_phonon_meV": 26.0, "squared_plasma_energy_eV2": {"along a": 26.6, "along c": 7.16}}}, "PBEsol": {"resistivity_uohm_cm": {"295 K": {"along a": 13.5, "along c": 46.5, "mean": 17.7}, "373 K": {"along a": 18.0, "along c": 61.8, "mean": 23.6}, "673 K": {"along a": 34.4, "along c": 116.0, "mean": 45.0}}, "at_295_K": {"mean_free_path_nm": {"along a": 7.21, "along c": 6.94}, "current_weighted_mean_free_path_nm": {"along a": 7.87, "along c": 7.51}}, "on_the_0_K_Fermi_surface": {"electron_phonon_coupling": 0.31, "transport_coupling": {"along a": 0.343, "along c": 0.356}, "log_mean_phonon_meV": 26.4, "squared_plasma_energy_eV2": {"along a": 25.0, "along c": 7.63}}}, "RPBE": {"resistivity_uohm_cm": {"295 K": {"along a": 15.6, "along c": 68.0, "mean": 21.0}, "373 K": {"along a": 20.6, "along c": 88.7, "mean": 27.7}, "673 K": {"along a": 38.9, "along c": 158.0, "mean": 52.0}}, "at_295_K": {"mean_free_path_nm": {"along a": 6.22, "along c": 5.9}, "current_weighted_mean_free_path_nm": {"along a": 6.84, "along c": 6.45}}, "on_the_0_K_Fermi_surface": {"electron_phonon_coupling": 0.338, "transport_coupling": {"along a": 0.377, "along c": 0.391}, "log_mean_phonon_meV": 24.4, "squared_plasma_energy_eV2": {"along a": 24.3, "along c": 5.75}}}, "r²SCAN with spin–orbit coupling": {"resistivity_uohm_cm": {"295 K": {"along a": 15.9, "along c": 102.0, "mean": 22.1}, "373 K": {"along a": 21.2, "along c": 132.0, "mean": 29.4}, "673 K": {"along a": 40.3, "along c": 222.0, "mean": 55.5}}, "at_295_K": {"mean_free_path_nm": {"along a": 6.17, "along c": 5.17}, "current_weighted_mean_free_path_nm": {"along a": 6.75, "along c": 5.8}}, "on_the_0_K_Fermi_surface": {"electron_phonon_coupling": 0.356, "transport_coupling": {"along a": 0.392, "along c": 0.423}, "log_mean_phonon_meV": 25.4, "squared_plasma_energy_eV2": {"along a": 24.7, "along c": 4.12}}}}, "mean_resistivity_at_295_K": {"range_across_methods_as_percent_of_their_mean": 22.0, "over_copper's_in_the_same_functional": {"r²SCAN": 11.7, "PBEsol": 10.9, "RPBE": 11.2, "r²SCAN with spin–orbit coupling": 13.3}}, "convergence_in_r²SCAN_at_295_K": {"meshes": {"electrons": [20, 20, 4], "phonons": [5, 5, 1], "scattering": [20, 20, 8]}, "compared_with": "only a scattering mesh of half the divisions", "largest_change_of_the_resistivity_along_an_axis_percent": -0.3}, "run_times": ["r²SCAN relaxation of the crystal, with a search for lower electronic states, in the DFT code (8 atoms): 44 s on 32 vCPUs (AMD EPYC).", "PBEsol relaxation of the crystal, with a search for lower electronic states, in the DFT code (8 atoms): 62 s on 32 vCPUs (AMD EPYC 9755).", "RPBE relaxation of the crystal, with a search for lower electronic states, in the DFT code (8 atoms): 34 s on 32 vCPUs (AMD EPYC).", "r²SCAN phonons and phonon-limited resistivity, in the DFT code, 2 runs (8 atoms): 81 to 89 s each on one H100.", "PBEsol phonons and phonon-limited resistivity, in the DFT code, 2 runs (8 atoms): 79 to 81 s each on one H100.", "RPBE phonons and phonon-limited resistivity, in the DFT code, 2 runs (8 atoms): 60 to 80 s each on one H100.", "r²SCAN with spin–orbit coupling phonons and phonon-limited resistivity, in the DFT code, 2 runs (8 atoms): 211 to 229 s each on one H100."]}